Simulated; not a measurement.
{"formula": "Na2S", "space_group": "Fm-3m", "property": "point defect", "of": {"defect": "Ce on Na's site"}, "method": {"name": "r²SCAN supercell at one k-point, searched from several starting structures in PBEsol, corrected for its size, and set against HSE06's band edges", "program": "VASP 6.6.1, with our DFT code for the band edges and the permittivity, and pydefect 0.10.1 for the correction", "known_error": "Levels of a 4f shell weren't checked against measurement, but in r²SCAN Eu's lay 1.1 and 2.9 eV nearer the valence band, in two crystals, than an empirical model of spectra puts them; formation energies were 0.5 eV off for Schottky and Frenkel pairs, nearly all in halides, and a like calculation of neutral oxygen vacancies was 0.8 eV off."}, "notes": ["Charges from +3 to +1 were calculated, in a supercell of 48 atoms whose images lie 11.3 Å apart. There, at one mean-value k-point, away from Γ, VASP relaxed eleven defect structures with PBEsol, and then, with r²SCAN, the best at each charge that the defect held. A relaxation stops, often at its first step in the second functional, once it is predicted to gain under 4 meV more in the first or 8 meV in the second, and that gain is counted. One that runs out of steps may have up to 50 meV left. The size correction (after Kumagai and Oba) uses a static permittivity of 6.2.", "Where Ce has a partly filled d or f shell, its levels are less sure, since r²SCAN misplaces such a shell. Spin–orbit coupling is left out, though it is strong in the f shell of Ce.", "The remaining notes are on the crystal's structure and ground state.", "The gap in r²SCAN is typically 20 to 30% too narrow, by our tests."], "caution": "Some of these results are doubtful; see the notes after them.", "structure": {"cell": {"a": 6.509}, "sites": [["Na", "8c", 0.25, 0.25, 0.25], ["S", "4a", 0, 0, 0]], "relaxed_in": "r²SCAN", "starting_structure": "a measured one from the Crystallography Open Database"}, "values": {"host_band_gap_eV": 3.53, "stable_charges": [2, 1, 0], "further_charges_may_be_stable": true, "transition_levels": [{"charges": "+2/+1", "above_valence_band_eV": 2.5, "below_conduction_band_eV": 1.03}, {"charges": "+1/0", "above_valence_band_eV": null, "below_conduction_band_eV": null}], "formation_energy_with_fermi_level_at_valence_band_top_eV": {"+3": -3.21, "+2": -3.68, "+1": -1.18, "0": null}, "formation_energy_with_fermi_level_in_mid_gap_eV": -0.15, "growth_for_these_energies": {"favours_the_defect": "most", "chemical_potentials_from_elements_at_0_K_eV": {"Ce": -0.88, "Na": 0.0}, "in_equilibrium_with": ["elemental Na", "solid CeS from the Materials Project"]}, "unpaired_electrons": {"+2": 1, "+1": 2}, "capture_of_a_carrier": {"charge_before": 1, "captures": "hole", "zero_phonon_line_eV": 2.5, "relaxation_energy_eV": 0.38, "mean_phonon_energy_meV": 34, "huang_rhys_factor": 11.2, "classical_barrier_to_nonradiative_capture_eV": 2.97, "emission_peak_if_radiative_eV": 2.12, "emission_width_at_300_K_eV": 0.35}}, "ground_state": {"method": "r²SCAN", "program": "our DFT code", "energy_above_hull_meV_per_atom": 0, "magnetic_order": "none"}, "notes_on_the_results": {"notes": ["Aligned by the mean electrostatic potential, HSE06's valence-band top lies 0.42 eV below r²SCAN's, and its conduction-band bottom level with r²SCAN's, whose gap is 3.11 eV with the supercell's settings. Unless it is said below, a deep level stays put while those edges move, so its depth changes by that edge's shift.", "The level (+1/0) isn't given: a further electron may well be held like the one before it, but this method can't show how deeply. It isn't known whether the defect can turn negative.", "At a charge of +2, with one unpaired electron and 96% of the atoms' spin on one Ce, it has 4 S at 2.71 Å, where Na had 4 S at 2.82 Å and 6 Na at 3.25 Å (of which 6 Na are now 3.48 Å away). At a charge of +1, with two unpaired electrons and 89% of the atoms' spin on one Ce, it has 4 S at 2.77 Å and 3 Na at 3.43 Å, where Na had 4 S at 2.82 Å and 6 Na at 3.25 Å (of which 3 Na are now 3.46 Å away).", "At a charge of +1 the defect can capture a hole from the valence-band top, which frees 2.50 eV. The atoms then move, by 0.9 amu^½ Å in mass-weighted distance, and give 0.38 eV to phonons, so the emission peaks at 2.12 eV. Of that relaxation, 0.27 eV is the correction for the cell's size, mostly for the ions' polarisation beyond it. The motion and its forces are only those within the cell. By the forces that set off that motion, the phonons' mean energy is 34 meV, and so the Huang–Rhys factor is 11. That makes the band 0.27 eV wide at half its height in the cold, and 0.35 eV at 300 K. The two states' parabolas cross 3.0 eV up, which is the classical barrier to capture without light. Any error in HSE06's gap passes into these energies. Stiff modes rule the phonons' mean energy, so the Huang–Rhys factor is a lower bound. This isn't the light of a transition within Ce's own d or f shells, which wasn't calculated. The hole is taken from its band's edge, though by this method it first traps itself in this crystal, by 0.32 eV, which would lower the zero-phonon line by as much. In our tests in GaN, this method's emission peaks were 0.15 to 0.9 eV too low.", "These numbers aren't settled, and are only for information. With the Fermi level at the valence-band top, the formation energy came out at 2.24 eV or less at a charge of 0. A bound isn't a run's energy, but that of the next charge with a weakly bound carrier added.", "With the Fermi level less than 1.84 eV above the valence-band top its energy is below zero, so it would form until it had pushed the Fermi level back.", "The size correction reaches 3.5 eV, so the energy at a charge of +3 and +2 is less sure. Each charge's spin was chosen at a k-point that splits degenerate levels, and in PBEsol unless another came close there, so a higher one may be the true one. Only the nearest neighbours are listed, so longer bonds may be left out. HSE06 often makes so wide a gap too narrow, by a few tenths of an eV or, in the widest, by over 2 eV, so levels may lie further from one edge or both than is given, and one just inside the true gap may be missed. The edges' error also passes into the formation energies of charged states, and of those with a shallow or localised carrier.", "The remaining notes are on the crystal's structure and ground state.", "Learned potentials relaxed some other structures of this formula and put them higher, and DFT didn't calculate them, so one may still be lower."]}, "run_times": {"this_property": ["Our DFT code, r²SCAN single point (3 atoms, 5×5×5 k-mesh): 5 s on 4 vCPUs (AMD EPYC).", "Our DFT code, HSE06 single point with band energies (3 atoms, 4×4×4 k-mesh, bands at 1 k-point): 8 s on 16 vCPUs (AMD EPYC).", "Our DFT code, r²SCAN single point with band energies (3 atoms, 7×7×7 k-mesh, bands at 4 k-points): 5 s on 4 vCPUs (AMD EPYC).", "Our DFT code, r²SCAN DFPT Γ-point phonons, permittivity and Born charges with their ground state (3 atoms, 5×5×5 k-mesh, further k-points of its own for the field's response): 16 s on 4 vCPUs (Intel Xeon).", "pydefect, finite-size charge corrections, 16 runs: 2 to 4 s each on 4 vCPUs, summing to 42 s.", "Its runs, timed or not, include those on the perfect crystal, and any on an element, but not those behind its hull of competing phases."]}}